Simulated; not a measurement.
{"property": "capture of carriers at a defect's level", "host": "β-Ga₂O₃", "formula": "Ga2O3", "space_group": "C2/m", "defect": "Ca on a site of Ga next to Zn on a site of Ga", "symbol": "Ca_Ga–Zn_Ga", "level": "(-1/-2)", "lies_on": "site 1 of Ga's 2 kinds (4 O at a mean 1.84 Å in the crystal) and site 2 of Ga's 2 kinds (6 O at a mean 2.00 Å in the crystal)", "method": "Every value is calculated by DFT, and not measured, in our plane-wave PAW DFT code. Each is under its method's name: the screened hybrid HSE06; DD-r²SCAN, which is r²SCAN with a share of 1/ε∞ = 0.265 of unscreened exact exchange; the middle-range hybrid HISS; or plain r²SCAN, whose gap is too narrow. The cell has 170 sites, on r²SCAN's lattice, with one mean-value k-point and smooth cutoffs centred on 510 eV (HSE06 and HISS) and 540 eV (DD-r²SCAN and r²SCAN). Each charge's start came from a search of many sites, shapes and spins in r²SCAN and HSE06, on an earlier build. HSE06 relaxed those starts. To find two states that a downhill path joins, one charge's structure is then given the other charge and relaxed. Each method relaxed both states at those spins, and followed each along the line through the minima, with closed shells kept unpolarised. Lower electronic states were searched for at both minima's structures, and not at the other points. The points take a looser SCF tolerance than the default, which moved a test's energy by under 0.2 meV. Where the carrier leaves its orbital on the defect, the difference of the two curves is extended as a straight line. Levels have Kumagai and Oba's correction (Phys. Rev. B 89, 195205), and count from that method's own band edges. The ions beyond the cell are added, as a second vibration that a point charge displaces, to the relaxation energies, Huang–Rhys factors, light, barriers and cross-sections. Cross-sections follow Alkauskas, Yan and Van de Walle (Phys. Rev. B 90, 075202), on each method's anharmonic curves. All take HSE06's electron–phonon coupling with the bands within 26 meV of the edge, uncorrected for the cell's charge, and a point charge's Sommerfeld factor at HSE06's harmonic mean mass. That analysis is by our own code. There is no spin–orbit coupling, dispersion term, vibrational entropy or narrowing of the gap by vibrations.", "lab_check": {"result": "This kind missed most of the marks that were set before it was compared with measurements. Only its levels passed. The figures are HSE06's, mostly for Si, Ge and GaN, and no gate oxide or silicon nitride was checked.", "levels": "Passed in HSE06 and DD-r²SCAN, and missed in the other two. 55 of 57 were found, and missed by 0.13 eV on average (10% of the gap), and by up to 0.67. DD-r²SCAN's missed by 0.13, HISS's by 0.18 and r²SCAN's by 0.28. Differences within a host missed by 0.14 eV, which is 90% of their mean size, though those over 0.2 eV had the right sign in 93% of pairs. The only three in oxides (Ga₂O₃ and ZnO) were all about 0.4 eV too shallow (34 to 71% of their depth). HSE06's gaps of GaN and AlN are 8% too narrow, and the other hybrids' 5 to 16% too wide. Oxides' gaps may be further off.", "relaxation_energies": "Missed. 20 were too large by 0.17 eV on average (53% of the measured mean), as an offset and not a factor, and the other hybrids' were larger still. In GaN about 0.07 eV of that comes from how the measured ones are defined. Changes within a host were good to 28%, and those over 0.1 eV had the right sign in 96% of pairs. Ten phonon energies were 37% too low, largely as they leave out the ions beyond the cell.", "light": "Missed. All 16 energies were too low, by 0.45 eV on average (17%; DD-r²SCAN's missed by 12% and HISS's by 11%) and by up to 1.3 in ZnO, though changes over 0.2 eV within a host all had the right sign. Ten widths in GaN were within 11% on average, but their order was unreliable.", "cross_sections": "Missed badly. 30 of 44 got a value. The 16 that release under three times their relaxation energy were off by a median factor of 10, and by up to 10⁵. The other 14 were off by a median factor of about 6,000, and by up to 10¹⁰ or more, nearly all too low, as were all 7 at attractive centres.", "barriers": "Missed. The cross-sections' own had a value for only 11, which missed by 0.02 eV on average, or as much as their size. Of the 16 classical barriers on the curves, 8 were under 0.1 eV, and the rest were 0.12 to 2.3 eV. So a high barrier or a small cross-section here doesn't show that the real capture is slow."}, "known_error": "A random sample, of 69 levels of 25 defects, was repeated in HSE06 in a cell about twice as large, at one k-point. In gaps over 2 eV the levels moved by 0.3% of the gap on average, the relaxation energies by 1.5% of their mean and the barriers by 5% of theirs. In narrower gaps those were 1.3%, 7% and 27%, the last mostly in a few cases. Cross-sections typically moved under twofold, but at worst by over 10⁵ (in Ge). By the later, fuller set of those repeats, about one in nine distances between the minima, and one in seven Huang–Rhys factors, moved by 10% or more. Searching 26 crossings in all coordinates changed their barriers by about 20% of their mean, and lowered 5 by over 0.1 eV. In a small cell, VASP's HSE06 repeated 172 sums of the two relaxation energies to 0.3% of their mean in the wider gaps, and to 0.5% in the narrower. In one more it ended in another electronic state, and was 55% higher. A barrier that rests on an extended curve is rough. Searching 61 defects again, with three times the random moves, found a lower state at 7 of their 183 stable charges (4%).", "definitions": "Q is the mass-weighted distance along the straight line from the higher charge's minimum (x = 0) to the lower's (x = 1). A charge's relaxation energy is its energy at the other's structure above its own minimum. Its phonon energy is from the cell's curvature along Q about that minimum, and its Huang–Rhys factor counts the phonons in its relaxation. A barrier on the curves is the least classical energy at which the two states meet, with the carrier at its band's edge. Tunnelling or a crossing off the line can make a real activation energy far lower, and a repulsive centre's field adds to it. Marcus's is (released − λ)²/4λ, for the mean relaxation energy λ, where the two are within twofold. A capture is inverted if it releases more than the final charge's relaxation energy. Light's energies are vertical ones, between the level and that band's edge. They're given where they lie in the gap and both charges keep the carrier on the defect, and don't show that it glows. A width is at half height, for a Gaussian. It takes one vibration along the line for all those in the cell, and so is narrower than they would give wherever soft and stiff ones both take part. A cross-section is for direct capture by many phonons alone, into one final structure, and is the coefficient over √(3kT/m), with the density-of-states mass. It leaves out capture through excited or hydrogen-like states, other vibrations, Auger capture and light, so a real one can be far larger. The carrier is taken to be in its band, though many oxides trap holes by themselves. A host's atom between the sites, with an empty site beside it, has sometimes just swung aside by about 1 Å, with its bonds whole. A small v is a vacancy.", "notes_with_values_in_HSE06_unless_they_name_another_method": ["In this host HSE06 traps a hole with no defect, about 0.24 eV from its band's edge. So a defect binds one only by as much as its level is deeper than that.", "Some of these results are doubtful; see the notes after them."], "band_gap_eV": {"HSE06": 4.21, "DD-r²SCAN": 5.54, "HISS": 5.39, "r²SCAN": 3.02}, "level_above_valence_band_eV": {"HSE06": 1.7, "DD-r²SCAN": 2.5, "HISS": 2.3, "r²SCAN": 0.99}, "distance_between_the_minima_u½Å": {"HSE06": 2.23, "DD-r²SCAN": 2.37, "HISS": 2.4, "r²SCAN": 1.82}, "longest_move_of_an_atom_Å": {"HSE06": 0.22, "DD-r²SCAN": 0.19, "HISS": 0.18, "r²SCAN": 0.19}, "part_of_each_relaxation_energy_from_ions_beyond_the_cell_eV": 0.3, "states": [{"charge": -1, "net_spin_μB": 1, "structure_in_HSE06": "One Ca lies on a 6-fold site of Ga, with 6 O at 2.18 to 2.32 Å. One Zn lies on a 4-fold site of Ga, with 4 O at 1.88 to 1.97 Å. Those two atoms are 3.56 Å apart.", "relaxation_energy_eV": {"HSE06": 0.98, "DD-r²SCAN": 1.14, "HISS": 1.19, "r²SCAN": 0.61}, "phonon_energy_meV": {"HSE06": 35, "DD-r²SCAN": 35, "HISS": 35, "r²SCAN": 32}, "Huang_Rhys_factor": {"HSE06": 23.0, "DD-r²SCAN": 28.0, "HISS": 29.0, "r²SCAN": 13.0}}, {"charge": -2, "net_spin_μB": 0, "structure_in_HSE06": "One Ca lies on a 6-fold site of Ga, with 6 O at 2.10 to 2.33 Å. One Zn lies on a 4-fold site of Ga, with 4 O at 1.87 to 1.96 Å. Those two atoms are 3.38 Å apart.", "relaxation_energy_eV": {"HSE06": 1.2, "DD-r²SCAN": 1.29, "HISS": 1.32, "r²SCAN": 0.93}, "phonon_energy_meV": {"HSE06": 40, "DD-r²SCAN": 40, "HISS": 40, "r²SCAN": 40}, "Huang_Rhys_factor": {"HSE06": 26.0, "DD-r²SCAN": 28.0, "HISS": 29.0, "r²SCAN": 20.0}}], "electron_capture": {"reaction": "Ca_Ga–Zn_Ga(-1) + e⁻ → Ca_Ga–Zn_Ga(-2)", "centre": "repulsive", "energy_released_eV": {"HSE06": 2.51, "DD-r²SCAN": 3.05, "HISS": 3.09, "r²SCAN": 2.03}, "Marcus's_barrier_eV": {"HSE06": 0.46, "DD-r²SCAN": 0.69, "HISS": 0.67, "r²SCAN": 0.51}, "emitted_light_eV": {"HSE06": 1.31, "DD-r²SCAN": 1.76, "HISS": 1.76, "r²SCAN": 1.1}, "its_width_at_0_K_eV": {"HSE06": 0.58, "DD-r²SCAN": 0.59, "HISS": 0.59, "r²SCAN": 0.55}, "absorbed_light_that_frees_the_carrier_eV": {"HSE06": 3.49, "DD-r²SCAN": 4.19, "HISS": 4.28, "r²SCAN": 2.63}, "direct_multiphonon_cross_section_at_300_K_cm²": {"HSE06": 8.5e-22, "DD-r²SCAN": 3.5e-24, "HISS": 4.6e-24, "r²SCAN": 3.9e-21}, "its_range_among_the_hybrids_in_decades": 2.4, "in_HSE06": {"coupling_eV_per_u½Å": 0.0031, "coupling_taken_at": "Ca_Ga–Zn_Ga(-2)", "Sommerfeld_factor_at_300_K": 0.029, "coefficient_at_300_K_cm³_per_s": 1.9e-14, "cross_section_cm²": {"150 K": 5e-23, "450 K": 6.3e-21}, "its_activation_energy_near_300_K_eV": 0.12}}, "hole_capture": {"reaction": "Ca_Ga–Zn_Ga(-2) + h⁺ → Ca_Ga–Zn_Ga(-1)", "centre": "attractive", "energy_released_eV": {"HSE06": 1.7, "DD-r²SCAN": 2.5, "HISS": 2.3, "r²SCAN": 0.99}, "barrier_rests_on_an_extended_curve_in": "HSE06, DD-r²SCAN, HISS and r²SCAN", "barrier_on_the_curves_eV": {"r²SCAN": 0.09}, "Marcus's_barrier_eV": {"HSE06": 0.08, "DD-r²SCAN": 0.34, "HISS": 0.22, "r²SCAN": 0.02}, "emitted_light_eV": {"HSE06": 0.72, "DD-r²SCAN": 1.36, "HISS": 1.11, "r²SCAN": 0.39}, "its_width_at_0_K_eV": {"HSE06": 0.47, "DD-r²SCAN": 0.53, "HISS": 0.54}, "absorbed_light_that_frees_the_carrier_eV": {"HSE06": 2.9, "DD-r²SCAN": 3.78, "HISS": 3.63, "r²SCAN": 1.93}, "doubts_on_the_cross_section": "An attractive centre often captures much faster through its hydrogen-like states. A value over 1.1e-14 cm² passes what s-wave scattering allows at 300 K, so it only shows that the capture is very fast.", "direct_multiphonon_cross_section_at_300_K_cm²": {"HSE06": 4e-15, "DD-r²SCAN": 6.9e-18, "HISS": 2.3e-16, "r²SCAN": 3.1e-14}, "its_range_among_the_hybrids_in_decades": 2.8, "in_HSE06": {"coupling_eV_per_u½Å": 0.013, "coupling_taken_at": "Ca_Ga–Zn_Ga(-1)", "Sommerfeld_factor_at_300_K": 56.0, "coefficient_at_300_K_cm³_per_s": 2.4e-08, "cross_section_cm²": {"150 K": 4.4e-15, "450 K": 5.2e-15}, "its_activation_energy_near_300_K_eV": 0.01}}, "agreement_between_methods": {"the_level_lies": {"in the gap's lower half": "HSE06, DD-r²SCAN, HISS and r²SCAN"}, "the_lower_barrier_on_the_curves_is": {"the hole's": "HSE06, HISS and r²SCAN", "neither, within 0.05 eV or both too high": "DD-r²SCAN"}, "the_electron's_capture_is": {"inverted": "HSE06, DD-r²SCAN, HISS and r²SCAN"}, "the_hole's_capture_is": {"inverted": "HSE06, DD-r²SCAN, HISS and r²SCAN"}, "range_of_λ_among_the_hybrids_as_percent_of_its_mean": 14}, "atoms_in_HSE06": {"orbital_that_takes_the_carrier": "By Löwdin's projections at x = 0.5 and one k-point, which can make like atoms differ, it has 71% on O4 (mostly p) and 10% on O10 (mostly p), and 2% on the half of the atoms that is furthest from the defect.", "columns": "atom | place at x = 0, in Å from the defect's middle | move to x = 1, in Å | moments at x = 0 and 1, in μB | Bader charges likewise", "nearest_atoms": ["Ca1 | 1.56 0.82 0.28 | -0.07 0.00 0.01 | 0.01 0.00 | 1.58 1.57", "Zn1 | -1.56 -0.82 -0.28 | 0.09 0.10 0.01 | 0.02 0.00 | 1.35 1.34", "O1 | -1.89 -0.69 -2.12 | -0.03 -0.01 0.00 | 0.02 0.00 | -1.32 -1.33", "O2 | -0.35 -2.27 0.07 | 0.01 0.00 0.00 | 0.00 0.00 | -1.34 -1.34", "O3 | -2.82 -0.69 1.17 | 0.01 -0.01 0.00 | 0.00 0.00 | -1.33 -1.33", "O4 | -0.67 0.90 0.09 | 0.08 0.01 -0.07 | 0.76 0.00 | -0.83 -1.36", "O5 | 2.02 -0.96 -0.90 | 0.01 0.00 0.00 | 0.00 0.00 | -1.37 -1.37", "O6 | 1.98 2.62 -0.90 | 0.03 0.00 -0.01 | 0.00 0.00 | -1.37 -1.37", "O7 | 3.59 0.84 1.18 | -0.02 0.00 0.01 | 0.00 0.00 | -1.37 -1.37", "O8 | 1.40 -0.85 1.85 | -0.01 -0.01 0.02 | 0.00 0.00 | -1.36 -1.36", "O9 | 1.39 2.53 1.84 | 0.00 0.01 0.02 | 0.00 0.00 | -1.36 -1.36", "Ga1 | -1.56 2.49 -0.27 | 0.09 -0.10 0.00 | 0.01 0.00 | 1.97 1.96", "O10 | -0.91 0.84 2.60 | -0.04 -0.01 0.21 | 0.11 0.00 | -1.28 -1.34", "Ga2 | -2.91 0.82 2.47 | 0.03 0.00 -0.01 | 0.00 0.00 | 2.04 2.04", "O11 | -2.78 2.40 1.09 | 0.01 0.01 -0.01 | 0.00 0.00 | -1.34 -1.35"]}, "curves_in_HSE06": {"columns": "x | Q in u½Å | the cell's energy in eV above its own minimum, of Ca_Ga–Zn_Ga(-1) | of Ca_Ga–Zn_Ga(-2). Brackets mark a point that the curve leaves out, as one charge's electrons are changing their state there or before it, and a dash one that wasn't obtained.", "points": ["-1.84 | -4.12 | 2.605 | (6.556)", "-1.36 | -3.04 | 1.404 | 4.744", "-0.89 | -2.00 | 0.603 | 3.142", "-0.44 | -0.98 | 0.143 | 1.843", "0.00 | 0.00 | 0.000 | 0.907", "0.25 | 0.56 | 0.046 | 0.515", "0.50 | 1.12 | 0.181 | 0.231", "0.75 | 1.68 | 0.399 | 0.059", "1.00 | 2.23 | 0.682 | 0.000", "1.39 | 3.10 | (1.162) | 0.146", "1.78 | 3.99 | – | 0.609", "2.18 | 4.87 | – | 1.411", "2.58 | 5.77 | – | 2.614"]}, "host_crystal": {"primitive_cell_Å": ["0.0000 3.0398 0.0000", "-1.3888 0.0000 5.6410", "6.1283 -1.5199 0.0022"], "supercell_matrix": [[-2, -2, -1], [-4, 1, 0], [1, -1, -2]], "nearest_image_Å": 12.6, "means_over_directions_in_r²SCAN": {"optical_permittivity": 3.78, "static_permittivity": 11.0, "mean_longitudinal_optical_phonon_meV": 80}, "masses_of_one_band_and_valley_in_HSE06": {"electron": {"density_of_states": 0.27, "harmonic_mean": 0.27}, "hole": {"density_of_states": 3.7, "harmonic_mean": 3.6}}}, "notes_on_the_results": {"notes_with_values_in_HSE06_unless_they_name_another_method": ["This Ca_Ga–Zn_Ga(-2) lies 0.15 eV above the lowest that was found at that charge, and so is metastable. The level between the two charges' lowest states is at 1.54 eV from the valence band's edge.", "In the search for starts this pair at -2 lay above its separated parts at every Fermi level, so there it isn't bound, and would last only while they can't move."]}, "run_times": ["HSE06 relaxation and search for lower electronic states in our DFT code, 4 runs (170 atoms): 20 to 49 s each on one H100.", "HSE06 in our DFT code: both charges' relaxations, the points of both curves, and the searches for lower electronic states (170 atoms): 186 s on one H100.", "HSE06 relaxation of the perfect supercell, and band edges in the primitive cell, in our DFT code (170 atoms): 19 s on one H200.", "HSE06 electron–phonon couplings with the band edges in our DFT code (170 atoms): 169 s on one H100.", "DD-r²SCAN in our DFT code: both charges' relaxations, the points of both curves, and the searches for lower electronic states (170 atoms): 255 s on one H100.", "DD-r²SCAN relaxation of the perfect supercell, and band edges in the primitive cell, in our DFT code (170 atoms): 17 s on one H200.", "HISS in our DFT code: both charges' relaxations, the points of both curves, and the searches for lower electronic states (170 atoms): 339 s on one H100.", "HISS relaxation of the perfect supercell, and band edges in the primitive cell, in our DFT code (170 atoms): 51 s on one H200.", "r²SCAN in our DFT code: both charges' relaxations, the points of both curves, and the searches for lower electronic states (170 atoms): 1,107 s on 32 vCPUs (AMD EPYC 9755).", "r²SCAN relaxation of the perfect supercell, and band edges in the primitive cell, in our DFT code (170 atoms): 20 s on 32 vCPUs (AMD EPYC)."]}